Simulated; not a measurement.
{"formula": "Sc2CuAuC", "space_group": "P4/mmm", "property": "optical response and colour of a metal", "method": {"name": "r²SCAN", "program": "dft", "known_error": "In our tests on 21 metals, its reflectance near 633 nm missed the measured one by 4 percentage points in the median, but by 19 to 28 in copper, TiN and AuAl₂, and in an earlier test by 38 in VN."}, "notes": ["The spectrum is that of independent particles, without local fields or spin–orbit coupling. The free electrons' damping isn't calculated, but taken as 0.1 eV. The transitions between bands are smeared by 0.1 eV, and their lifetimes, which would smooth peaks and dips, are left out.", "A reflectance is a flat surface's at normal incidence, and the colour is that of its mirror reflection in daylight. They and ε are means over polarisations. The film is free-standing and has that mean ε, and the sunlight is AM1.5G. The sphere is far smaller than the wavelength, and a value for a range is a mean over photon energy.", "r²SCAN puts the filled d bands of Cu and Au too high, so any transitions from them begin too low, in a true metal by some tenths of an eV.", "The lowest plasmon is taken as the first energy at which ε₁ rises through zero with an ε₂ under 2, or under 5 if that zero is sharp. The strongest peak of energy loss can lie far higher. Over 8 eV ε₁ often grazes zero, so the plasmon can be many eV wide, and another zero could have counted. Its energy hasn't been tested against measurement."], "values": {"unscreened_plasma_energy_of_free_electrons_eV": 5.04, "least_unscreened_plasma_energy_over_polarisations_eV": 4.86, "polarisation_of_plasmon_and_onset": "along c", "lowest_plasmon_eV": 12.9, "interband_onset_eV": null, "reflectance_percent": {"450 nm": 47, "550 nm": 51, "633 nm": 48, "650 nm": 48}, "permittivity_at_633_nm": {"ε1": 0.97, "ε2": 14}, "interband_ε2": {"0.5 eV": 27, "0.75 eV": 15, "1 eV": 12, "1.25 eV": 13, "1.5 eV": 13, "2 eV": 14, "3 eV": 8.0, "5 eV": 6.8}, "colour_CIELAB": {"L*": 76, "a*": -3, "b*": 2, "C*": 4}, "sunlight_absorbed_by_an_opaque_piece_percent": 45, "daylight_through_a_10_nm_film_percent": 31, "width_of_hyperbolic_range_eV": 0.0, "absorption_of_a_small_sphere_in_water_um2_per_um3": {"400 to 700 nm": 22, "700 to 1350 nm": 9.1}, "mean_interband_ε2_from_800_to_2500_nm": 14}, "structure": {"cell": {"a": 4.531, "c": 3.819}, "sites": [["Sc", "2e", 0, 0.5, 0.5], ["Cu", "1a", 0, 0, 0], ["Au", "1c", 0.5, 0.5, 0], ["C", "1b", 0, 0, 0.5]], "relaxed_in": "r²SCAN", "starting_structure": "a calculated one from the Alexandria database"}, "ground_state": {"method": "r²SCAN", "program": "dft", "energy_above_hull_meV_per_atom": 82, "magnetic_order": "none"}, "notes_on_the_results": {"notes": ["The free electrons' plasma energy is 5.04 eV (4.9 across c and 5.4 along c). The plasmon is given for light polarised along c, where the crystal conducts best. That polarisation's ε₁ first rises through zero at 2.96 eV, but with an ε₂ of 7.3 that is too damped to count as a plasmon. The lowest zero that is sharp, or has little loss, is the plasmon at 12.90 eV.", "Up to 8 eV, the mean ε₂ of the transitions between bands has local peaks of 15 at 2.2 eV and 7.6 at 5.8 eV. For light polarised along c, the ε₂ of the transitions between bands is already over 1 at 0.3 eV, the lowest energy that is looked at, so no onset is given. A clear window, in which it stays under 1 just above the plasmon, is looked for only where the plasmon lies under 5 eV.", "At 633 nm, by axis, ε is 3.6 + 14i across c and −4.3 + 13i along c. Depending on the polarisation, it reflects 45% across c and 55% along c, a contrast of 10 points.", "The absorption of a small sphere of it in water has no strong, clear peak between 0.5 and 5 eV, but rises to 53 μm² per μm³ by 5 eV. The sphere's plasmon needs ε₁ near −3.5 and a small ε₂.", "From 1.45 eV to 2.30 eV, ε₁ is negative for one polarisation and positive for another, and that is the widest of several such stretches. But to count as hyperbolic it has to be larger in size than ε₂ in both, and no such range is 0.05 eV wide. Within that stretch it comes nearest at 2.04 eV, where ε is 3.8 + 15i across c and −3.8 + 13i along c."]}, "run_times": {"this_property": ["r²SCAN single point with independent-particle optics (5 atoms, 768 k-points, 384-point k-mesh for the optics, 69 bands, k·p interpolation between the k-points): 53 s on 4 vCPUs (Intel Xeon)."]}}